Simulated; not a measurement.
{"formula": "Li3Ba2TaN4", "space_group": "C2/c", "property": "relaxed structure and formation energy", "method": {"name": "r²SCAN", "program": "dft", "known_error": "On compounds other than oxides and halides in our tests, it missed measured formation enthalpies by 0.06 eV per atom and volumes by 1.6% on average. Its competing phases and elements may have used one too. Put on one zero, their energies agreed within 0.13 meV per atom in nine of ten, but about one magnetic run in fifty ended in another state."}, "notes": ["A learned potential took the relaxation's first steps, and DFT finished it. No distortion of lower symmetry was looked for, except any that an order of spins or orbitals brings, so the crystal may be unstable against one.", "The values with spin–orbit coupling rest on a further run, with no atom moved. All the others leave it out.", "The hull is built from a list of measured and predicted phases of these elements, in the same method. Most of those were relaxed by a learned potential and then loosely by DFT, which in a few left the potential's cell as it was.", "In our tests the cohesive energies of 22 transition metals missed by 0.4 eV per atom on average, and a compound carries its elements' errors in proportion.", "A label such as Li1 counts that element's sites, in the structure's order.", "The formation energy is relative to bcc Li, bcc Ba, bcc Ta and N₂ molecules.", "Our list of phases has no other structure of this formula, so none was compared.", "The gap in r²SCAN is typically 20 to 30% too narrow, by our tests."], "values": {"formation_energy_eV_per_atom": -1.033, "energy_above_hull_meV_per_atom": 0, "cohesive_energy_eV_per_atom": 4.62, "band_gap_eV": 2.83, "gap_is_direct": false, "least_direct_gap_eV": 2.94, "density_g_per_cm3": 5.73, "volume_Å3_per_atom": 15.42, "magnetic_order": "none", "formation_energy_with_spin_orbit_eV_per_atom": -1.033, "band_gap_with_spin_orbit_eV": 2.83, "least_direct_gap_with_spin_orbit_eV": 2.93, "dimensions_of_bonding": 3, "is_polar": false, "nearest_neighbours_Å": {"Ta–N": 1.95, "Li–N": 1.99, "Ba–N": 2.78}, "neighbours": {"Li1": "4 N (2 at 2.23 and 2 at 2.36 Å) [LiN₄, with angles of 83, 91 and 122°]", "Li2": "3 N (1 at 1.99, 1 at 2.00 and 1 at 2.12 Å) [LiN₃ trigonal plane]", "Ba": "8 N at 2.78 to 3.38 Å and 5 Li at 2.92 to 3.34 Å", "Ta": "4 N (2 at 1.95 and 2 at 1.96 Å) [TaN₄ tetrahedron]", "N1": "1 Ta at 1.96 Å, 2 Li at 2.12 and 2.23 Å and 4 Ba (3 at 2.78 to 2.96 and 1 at 3.38 Å)", "N2": "1 Ta at 1.95 Å, 3 Li (1 at 1.99, 1 at 2.00 and 1 at 2.36 Å) and 3 Ba (1 at 2.92, 1 at 3.09 and 1 at 3.25 Å)"}, "shortest_distances_of_other_pairs_Å": {"Li–Li": 2.3, "Li–Ta": 2.71, "Ba–Ta": 3.44, "Ba–Ba": 3.97}, "lowest_mixture_of_other_formulas": [{"formula": "Li7TaN4", "space_group": "Pa-3", "share_of_atoms": 0.514, "formation_energy_eV_per_atom": -0.936, "structure_is_from": "the Materials Project"}, {"formula": "Ba2TaN3", "space_group": "C2/c", "share_of_atoms": 0.343, "formation_energy_eV_per_atom": -1.321, "structure_is_from": "the Materials Project"}, {"formula": "Ba12N7", "space_group": "P2/m", "share_of_atoms": 0.128, "formation_energy_eV_per_atom": -0.624, "structure_is_from": "our own calculations"}, {"formula": "BaN2", "space_group": "C2/c", "share_of_atoms": 0.015, "formation_energy_eV_per_atom": -0.68, "structure_is_from": "the Materials Project"}], "energy_above_that_mixture_meV_per_atom": -9}, "structure": {"cell": {"a": 11.253, "b": 5.655, "c": 11.063, "beta": 118.79}, "sites": [["Li", "4e", 0, 0.1142, 0.25], ["Li", "8f", 0.1788, 0.2103, 0.5451], ["Ba", "8f", 0.1514, 0.2794, 0.1107], ["Ta", "4e", 0, 0.6345, 0.25], ["N", "8f", 0.078, 0.1631, 0.6629], ["N", "8f", 0.1373, 0.4276, 0.387]], "relaxed_in": "r²SCAN", "before_relaxation": {"source": "a calculated one from the Materials Project", "space_group": "C2/c", "cell": {"a": 11.366, "b": 5.719, "c": 11.135, "beta": 118.87}, "sites": [["Li", "4e", 0, 0.1156, 0.25], ["Li", "8f", 0.1762, 0.2065, 0.5424], ["Ba", "8f", 0.153, 0.2817, 0.1117], ["Ta", "4e", 0, 0.6375, 0.25], ["N", "8f", 0.0769, 0.1595, 0.6624], ["N", "8f", 0.1383, 0.4317, 0.3873]]}}, "notes_on_the_results": {"notes": ["Through its 4 N, Li1 shares faces with 2 Ba, edges with 2 Ta, and corners with 6 Li (Li–N–Li 85 to 143°) and 10 Ba. Through its 3 N, Li2 shares edges with 1 Li and 4 Ba, and corners with 3 Li (Li–N–Li 85 to 143°), 4 Ba and 3 Ta. Through its 8 N, Ba shares faces with 1 Li, 3 Ba and 1 Ta, edges with 4 Li, 3 Ba and 2 Ta, and corners with 9 Li, 8 Ba and 1 Ta. Through its 4 N, Ta shares faces with 2 Ba, edges with 2 Li and 4 Ba, and corners with 6 Li and 2 Ba.", "The relaxed crystal is itself among the listed phases, one from the Materials Project, and the Materials Project or the COD lists a sample in its space group.", "No moments survive from a start with parallel spins.", "The band gap is indirect, from a point near k = (0.49, 0.43, −0.48) to a point near k = (0.17, 0.25, 0.17). The least direct gap lies at a point near k = (0, 0.25, 0). Here k is in the reciprocal axes of the conventional cell."]}, "run_times": {"relaxation_and_ground_state": ["r²SCAN single point, 2 runs (20 atoms): 14 s (32 k-points, spin-polarised) and 19 s (128 k-points) on 16 vCPUs.", "r²SCAN single point (20 atoms, 25 k-points): 9 s on 4 vCPUs (Intel Xeon 6975P-C).", "r²SCAN relaxation (20 atoms, 32 k-points, 6 steps): 12 s on 16 vCPUs (Intel Xeon).", "r²SCAN single point with band energies, 2 runs (20 atoms, 30 k-points): 19 s (bands at 77 k-points) and 28 s (bands at 57 k-points) on 4 vCPUs.", "r²SCAN single point with band energies (20 atoms, 30 k-points, bands at 15 k-points): 3 s on one H100 GPU.", "r²SCAN+SOC single point with band energies (20 atoms, 25 k-points, bands at 15 k-points): 17 s on 16 vCPUs (Intel Xeon).", "Together these used 20 vCPU-minutes and 3 s of an H100."]}}